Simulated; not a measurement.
{"reaction": "[Cu(C₁₀H₈N₂)(H₂O)₄]²⁺ + e⁻ ⇌ [Cu(C₁₀H₈N₂)(H₂O)₂]⁺ + 2 H₂O", "what": "Reduction of Cu(II) with 1 × 2,2′-bipyridine, at a net charge of +2, to Cu(I), with no proton", "ligand": {"name": "2,2′-bipyridine", "as_a_neutral_molecule": "C₁₀H₈N₂", "SMILES_without_its_movable_protons,_and_with_its_donors_numbered": "[n:1]1ccccc1-c1cccc[n:2]1"}, "about": "An equilibrium in water at 25 °C and infinite dilution, of the sort that decides what wet etches, cleans and polishes dissolve and keep in solution. A complex here has one central atom, and is given in its lowest form found, with whatever number of bound waters that has. Ions and ligands are crossed to fill series, so many of these species would really precipitate, polymerise or react further, or form too slowly to be seen, and none of that is considered.", "series": ["Reduction of M(II) with 1 × 2,2′-bipyridine, at a net charge of +2, to M(I), with no proton", "Reduction of Cu(II) with 1 × L, at a net charge of +2, to Cu(I), with no proton", "Reduction of Cu(II) with n × 2,2′-bipyridine, at a net charge of +2, to Cu(I), with no proton", "Reduction of Cu(II) with 1 × 2,2′-bipyridine, at a net charge of q, to Cu(I), with no proton"], "method": {"solvent": "There are two models of the water, both inside a continuum. The fuller one gives each solute 12 explicit outer waters, beyond any that are bound to its centre. The other has no outer waters. The continuum has no hydrogen bonds, and hydrates small or highly charged ions too weakly, so without outer waters a reaction that neutralises charge is often too favourable by many powers of ten.", "structures": "The learned potential OrbMol-v2, with a cheap continuum and corrections from DFT, searched the number of bound waters, the donors, the protons' places, the shape and the conformation. The lowest forms were then relaxed in B3LYP-D4 by PySCF, in C-PCM water with SMD's radii, with def2-SVP on H to F, def2-TZVP on heavier atoms (less the main groups' f functions), and diffuse functions on N, chalcogens and halogens. They were ranked by their free energy in ωB97M-V, the main method, less 8 kJ/mol for each bound water, which is our estimate of its gain from outer waters. The lowest was given outer waters, as were any close second and any likely form with one or two more bound waters, which may last only among outer ones. The lowest of those was then taken, by that method and the potential's vibrations, or by DFT's own where those were in doubt. It's used in every method. The model with no outer waters uses the form from which that cluster was begun, which needn't be its own lowest. Except under its clusters, a species is described below as it is with no outer waters.", "outer_waters": "The learned potential searched about 250 arrangements of the outer waters on that form, and B3LYP-D4 relaxed the whole of the likeliest cluster in which the solute keeps its protons and ligands. Its vibrations are from one-sided differences of DFT's forces, less the potential's estimate of their anharmonic error. A solute X has the chemical potential of X(H₂O)₁₂, less that of (H₂O)₁₂ at a twelfth of the liquid's concentration. One minimum so stands for the liquid's many arrangements. Bound waters may come off as it relaxes, which leaves more than 12 outer ones, and those further ones are subtracted at water's own chemical potential. The solute's conformation isn't searched again among the waters, so it may keep an inner hydrogen bond that they would really open. A free ligand, or an ion with only water's ligands, usually has the mean of two or three independent searches. Any CCSD(T) value with outer waters is ωB97M-V's, plus what CCSD(T) changes in the reaction without them, in which each proton is for this counted as H₃O⁺ less H₂O. There is none if a species has another form among the waters.", "free_energies": "All methods share the terms for nuclear motion: a rigid rotor with B3LYP-D4's unscaled harmonic vibrations, from differences of its forces, with Grimme's free-rotor entropy for modes under about 100 cm⁻¹. Small imaginary wavenumbers, which waters' nearly free turns often give, count as real. The terms include the spin's multiplicity and the symmetry number, which for a complex and its clusters is that of its donors on the nearest ideal polyhedron, halved if it's chiral and its ligand isn't. A linear complex has the whole molecule's, if that is larger. Other forms, conformers and orbital degeneracy aren't counted. Solutes are at 1 mol/L, and water is the pure liquid.", "energies": "Final energies are single points by PySCF, in the def2-TZVPD basis with density fitting, in SMD's continuum of water at 25 °C, with SMD18's radii for Br and I and at least 2 Å for each metal. Elements past Kr have def2's scalar-relativistic core potentials, and there is no other relativity, no spin–orbit coupling and no counterpoise correction. The second continuum is C-PCM, with 1.2 times the van der Waals radii (1.32 Å for H, and at least 2.4 Å for metals) and no surface tensions. The values in a vacuum are on the same structures. There most ions with two or more negative charges don't bind their last electrons, which only the basis holds in. Open shells are unrestricted. Several fillings of the centre's open shell were tried where its levels lie close.", "water": "With outer waters, a water molecule's chemical potential is the step from (H₂O)₁₂ to (H₂O)₁₃, by the means of about 16 searches of each. Without them, it's that of one molecule in the continuum, at 55.34 mol/L.", "protons": "With outer waters, the proton's chemical potential is calculated, as the step from (H₂O)₁₂ to H⁺(H₂O)₁₂. Without them it isn't calculated: its hydration free energy is −1112.5 kJ/mol, which Tissandier and colleagues derived from measurements (as given by Kelly, Cramer and Truhlar, J. Phys. Chem. B 111, 408).", "electrons": "The electron is at the standard hydrogen electrode, with H₂ gas at 1 bar calculated in the same method.", "properties": "Charges, spins and Wiberg's bond orders are of ωB97M-V's orbitals in SMD, in intrinsic atomic orbitals that are built on the free atoms' Hartree–Fock orbitals. The frontier levels are that calculation's too, where the lowest empty one is often a diffuse state, and the dipole is about the centre of mass.", "tests": "Of 464 species that were searched again with twice the starts, 13 came out over 14 kJ/mol lower with outer waters, which is 2.5 powers of ten in a constant, and 13 as much higher. The largest fall was 25 kJ/mol. Of 925 searches of outer waters on ions that had several, 1 ended over 25 kJ/mol above their middle one, or the lower of two. Such a stray is left out, but wouldn't be noticed in a complex with a ligand, which nearly always has only one. In 189 reactions with no outer waters, ωB97M-V/def2-QZVPPD was 2.9 kJ/mol from the main method on average (4.2% of their free energies' mean size). In 189 reactions with no outer waters, ωB97M-V by Psi4 was 0.9 kJ/mol from the main method on average (1.3% of their free energies' mean size).", "runs": "The runs below include those on rival forms, whose warnings needn't apply to the forms that are used."}, "results": [{"model": "with 12 outer waters", "equation": "[Cu(C₁₀H₈N₂)(H₂O)₄]²⁺ + e⁻ ⇌ [Cu(C₁₀H₈N₂)(H₂O)₂]⁺ + 2 H₂O", "known_error": "Against 76 potentials that were measured, or follow from measured constants, ωB97M-V's values with 12 outer waters were 0.20 V off on average (34% of their mean size), with a mean error of +0.12. The other methods' average misses were: PBE0-D3(BJ) 0.19, r²SCAN-D4 0.31, CCSD(T) 0.08 (on 12). Between like-charged cases that differ only in the ion or the ligand, the 104 changes were off by 35% of their measured mean size, and 96% of the 83 of 0.2 V or more had the right sign. Within one oxidation state, the 46 changes were off by 14% of their measured mean size, and 100% of the 35 of 0.2 V or more had the right sign. The check of ωB97M-V, whose marks were 0.3 V, 50% and 85%, was passed. For the 13 with this case's charges, the mean error was +0.08, with a standard deviation of 0.17. For the 12 with this ion, the mean error was −0.09, with a standard deviation of 0.09. Too few have this ligand to give an error for those.", "scatter": "Independent searches of one solute's outer waters scatter by about 6 kJ/mol, which here is a standard deviation of about 0.08 in the value.", "standard potential against the hydrogen electrode, in V": {"ωB97M-V": -0.06, "PBE0-D3(BJ)": 0.06, "r²SCAN-D4": -0.07}, "agreement": "The 3 methods differ in sign, and span 0.13. They share the structures and the model of the water, whose errors aren't in that spread."}, {"model": "with no outer waters", "equation": "[Cu(C₁₀H₈N₂)(H₂O)₄]²⁺ + e⁻ ⇌ [Cu(C₁₀H₈N₂)(H₂O)₂]⁺ + 2 H₂O", "known_error": "Against 76 potentials that were measured, or follow from measured constants, ωB97M-V's values with no outer waters were 0.47 V off on average (83% of their mean size), with a mean error of +0.43. The other methods' average misses were: PBE0-D3(BJ) 0.36, r²SCAN-D4 0.27, LC-ωPBE-D3(BJ) 0.44, CCSD(T) 0.29 (on 12). Between like-charged cases that differ only in the ion or the ligand, the 104 changes were off by 29% of their measured mean size, and 99% of the 83 of 0.2 V or more had the right sign. Within one oxidation state, the 46 changes were off by 18% of their measured mean size, and 100% of the 35 of 0.2 V or more had the right sign. The check of ωB97M-V, whose marks were 0.3 V, 50% and 85%, was missed. For the 13 with this case's charges, the mean error was +0.54, with a standard deviation of 0.17. For the 12 with this ion, the mean error was +0.38, with a standard deviation of 0.18. Too few have this ligand to give an error for those.", "standard potential against the hydrogen electrode, in V": {"ωB97M-V": 0.43, "PBE0-D3(BJ)": 0.24, "r²SCAN-D4": 0.13, "LC-ωPBE-D3(BJ)": 0.44}, "agreement": "The 4 methods agree in sign, and span 0.31, or 72% of ωB97M-V's value. They share the structures and the model of the water, whose errors aren't in that spread.", "in_another_continuum": {"ωB97M-V in C-PCM": 0.53}}], "free_energy's_parts_kJ_per_mol, with H₂ as the reductant": {"ωB97M-V energy in a vacuum": 699.4, "ωB97M-V SMD solvation": 453.6, "the protons' cited hydration": -1112.5, "B3LYP-D4 nuclear motion, with spin and symmetry": -81.6, "total with no outer waters": -41.2, "ωB97M-V change to the model with outer waters": 46.7, "total with 12 outer waters": 5.5}, "species": [{"species": "[Cu(C₁₀H₈N₂)(H₂O)₄]²⁺", "spin": "doublet", "spins_tried": ["doublet"], "ωB97M-V_⟨S²⟩": 0.752, "coordination_number": 6, "shape": "octahedral", "opposite_each_other": ["H₂O and H₂O", "H₂O and ring N of C₁₀H₈N₂", "H₂O and ring N of C₁₀H₈N₂"], "bonds_to_the_centre": [{"donor": "ring N of C₁₀H₈N₂", "B3LYP-D4_lengths_Å": [2.006, 2.006], "ωB97M-V_bond_orders": [0.25, 0.25]}, {"donor": "H₂O", "B3LYP-D4_lengths_Å": [2.055, 2.057, 2.381, 2.383], "ωB97M-V_bond_orders": [0.15, 0.15, 0.06, 0.06]}], "ωB97M-V_charges_e": {"Cu": 1.4, "C₁₀H₈N₂": 0.32, "H₂O, on average": 0.07}, "ωB97M-V_spin_on_the_centre": 0.74, "most_positive_proton": {"on": "O", "ωB97M-V_charge_e": 0.438, "B3LYP-D4_bond_length_Å": 0.972}, "ωB97M-V_levels_eV": {"highest filled": -9.382, "lowest empty": -0.699}, "ωB97M-V_dipole_D": 5.29, "ωB97M-V_SMD_solvation_energy_kJ_per_mol": -730.8, "B3LYP-D4_zero_point_energy_kJ_per_mol": 676.1, "symmetry_number": 2, "searched": {"relaxations by the learned potential": 220, "constitutions ranked by DFT": 10, "forms that DFT began to relax": 9}, "other_forms": [{"form": "[Cu(C₁₀H₈N₂)(H₂O)₃]²⁺", "spin": "doublet", "shape": "square pyramidal", "donors": {"ring N of C₁₀H₈N₂": 2, "H₂O": 3}, "free_energy_above_it_with_no_outer_waters_kJ_per_mol": {"ωB97M-V": 5.0, "PBE0-D3(BJ)": 2.8, "r²SCAN-D4": 4.2, "LC-ωPBE-D3(BJ)": 0.7}}, {"form": "[Cu(C₁₀H₈N₂)(H₂O)₂]²⁺", "spin": "doublet", "shape": "square planar", "donors": {"ring N of C₁₀H₈N₂": 2, "H₂O": 2}, "free_energy_above_it_with_no_outer_waters_kJ_per_mol": {"ωB97M-V": 20.7, "PBE0-D3(BJ)": 16.2, "r²SCAN-D4": 21.8, "LC-ωPBE-D3(BJ)": 12.5}}], "B3LYP-D4_harmonic_wavenumbers_cm⁻¹": "76i 54i 47i 38 45 56 63 77 83 96 104 111 142 163 170 186 188 196 196 249 268 298 306 329 363 368 373 379 428 430 457 477 484 526 568 614 626 654 664 676 754 766 780 785 843 920 933 1008 1010 1044 1047 1048 1053 1053 1080 1094 1123 1135 1157 1172 1293 1312 1332 1340 1365 1455 1476 1499 1536 1574 1577 1578 1582 1624 1633 1652 1663 3209 3209 3223 3224 3233 3234 3235 3241 3735 3738 3762 3765 3810 3811 3840 3842", "B3LYP-D4_atoms_Å": "Cu 0.000 0.000 0.000; N 1.008 0.180 -1.725; C 1.600 -0.821 -2.385; C 2.278 -0.607 -3.585; C 2.334 0.690 -4.098; C 1.714 1.729 -3.403; C 1.051 1.443 -2.208; C 0.357 2.454 -1.383; C 0.289 3.812 -1.702; C -0.397 4.674 -0.844; C -0.995 4.162 0.307; C -0.888 2.796 0.564; N -0.230 1.976 -0.263; H 1.527 -1.811 -1.937; H 2.750 -1.446 -4.097; H 2.857 0.895 -5.034; H 1.747 2.748 -3.787; H 0.763 4.193 -2.605; H -0.461 5.739 -1.078; H -1.539 4.803 1.003; H -1.337 2.341 1.447; O -2.026 -0.648 -1.074; O -1.104 -0.046 1.733; O 0.364 -2.017 0.170; O 1.892 0.258 1.422; H -1.949 -0.516 -2.032; H -2.764 -0.076 -0.809; H -0.534 -0.130 2.516; H -1.705 -0.809 1.768; H 0.541 -2.285 1.088; H -0.410 -2.537 -0.104; H 2.207 1.175 1.401; H 2.645 -0.265 1.104", "its_clusters_with_outer_waters": [{"hydrogen_bonds_given_to_the_outer_waters": 7, "hydrogen_bonds_taken_from_them": 3, "ωB97M-V_charge_on_them_e": 0.36, "B3LYP-D4_bonds_to_the_centre_Å": {"ring N of C₁₀H₈N₂": [2.014, 2.016], "H₂O": [2.017, 2.03, 2.479, 2.484]}, "ωB97M-V_chemical_potential_less_that_with_no_outer_waters_kJ_per_mol": -20.8}], "the_first_cluster's_B3LYP-D4_atoms_Å": "Cu 0.000 0.000 0.000; N 0.737 0.023 -1.874; C 1.057 -1.059 -2.590; C 1.502 -0.960 -3.908; C 1.612 0.307 -4.482; C 1.276 1.432 -3.727; C 0.835 1.258 -2.414; C 0.445 2.368 -1.519; C 0.521 3.717 -1.871; C 0.156 4.683 -0.932; C -0.271 4.280 0.333; C -0.334 2.915 0.611; N 0.008 1.995 -0.296; H 0.954 -2.021 -2.090; H 1.754 -1.864 -4.464; H 1.957 0.423 -5.511; H 1.355 2.429 -4.158; H 0.866 4.013 -2.860; H 0.211 5.743 -1.189; H -0.557 5.002 1.099; H -0.666 2.546 1.581; O -2.229 -0.268 -1.051; O -0.957 0.132 1.786; O 0.271 -1.985 0.235; O 2.268 0.333 0.956; H -2.259 0.238 -1.897; H -2.765 0.263 -0.420; H -0.290 0.178 2.516; H -1.525 -0.672 1.961; H 0.472 -2.228 1.181; H -0.560 -2.464 -0.003; H 2.637 1.164 0.621; H 2.859 -0.387 0.608; O -3.402 1.331 0.916; H -4.066 0.757 1.366; H -2.568 1.169 1.398; O -5.727 0.283 4.769; H -5.602 1.234 4.912; H -5.179 -0.140 5.449; O -2.521 1.424 -3.202; H -2.788 2.126 -2.557; H -1.713 1.757 -3.620; O 3.741 -1.709 -0.006; H 3.571 -2.483 0.590; H 4.699 -1.572 0.024; O -1.366 -3.482 3.980; H -1.599 -4.414 3.853; H -1.947 -2.978 3.358; O 0.923 -2.610 2.771; H 1.067 -1.724 3.172; H 0.148 -3.000 3.246; O 3.162 -3.760 1.706; H 2.339 -3.428 2.141; H 2.895 -4.569 1.244; O -2.640 -1.922 2.152; H -3.523 -1.487 2.217; H -2.621 -2.368 1.275; O -4.993 -0.484 2.251; H -5.279 -0.211 3.159; H -5.779 -0.861 1.827; O -3.369 3.124 -1.217; H -3.398 2.535 -0.429; H -2.722 3.809 -0.993; O -2.223 -2.836 -0.407; H -2.366 -1.951 -0.833; H -2.583 -3.510 -1.002; O 1.210 0.066 3.395; H 1.769 0.272 2.603; H 1.533 0.611 4.127"}, {"species": "[Cu(C₁₀H₈N₂)(H₂O)₂]⁺", "spin": "singlet", "coordination_number": 4, "shape": "distorted tetrahedral", "bonds_to_the_centre": [{"donor": "ring N of C₁₀H₈N₂", "B3LYP-D4_lengths_Å": [2.06, 2.068], "ωB97M-V_bond_orders": [0.15, 0.15]}, {"donor": "H₂O", "B3LYP-D4_lengths_Å": [2.143, 2.169], "ωB97M-V_bond_orders": [0.11, 0.1]}], "ωB97M-V_charges_e": {"Cu": 0.75, "C₁₀H₈N₂": 0.13, "H₂O, on average": 0.06}, "most_positive_proton": {"on": "O", "ωB97M-V_charge_e": 0.428, "B3LYP-D4_bond_length_Å": 0.97}, "ωB97M-V_levels_eV": {"highest filled": -8.059, "lowest empty": -0.099}, "ωB97M-V_dipole_D": 4.45, "ωB97M-V_SMD_solvation_energy_kJ_per_mol": -215.7, "B3LYP-D4_zero_point_energy_kJ_per_mol": 544.0, "symmetry_number": 2, "searched": {"relaxations by the learned potential": 220, "constitutions ranked by DFT": 11, "forms that DFT began to relax": 9}, "other_forms": [{"form": "[Cu(C₁₀H₈N₂)(H₂O)]⁺", "spin": "singlet", "shape": "trigonal planar", "donors": {"ring N of C₁₀H₈N₂": 2, "H₂O": 1}, "free_energy_above_it_with_no_outer_waters_kJ_per_mol": {"ωB97M-V": -6.3, "PBE0-D3(BJ)": -5.6, "r²SCAN-D4": 3.2, "LC-ωPBE-D3(BJ)": -8.6}}], "B3LYP-D4_harmonic_wavenumbers_cm⁻¹": "35i 13 24 39 67 73 76 87 116 144 169 219 224 230 283 359 364 376 416 427 449 452 461 492 568 636 661 665 757 761 775 781 848 919 924 997 999 1027 1033 1040 1041 1053 1079 1090 1117 1130 1155 1174 1295 1313 1319 1335 1346 1450 1468 1496 1515 1576 1579 1617 1631 1644 1653 3196 3196 3203 3203 3219 3220 3230 3241 3760 3761 3834 3835", "B3LYP-D4_atoms_Å": "Cu 0.000 0.000 0.000; N -0.697 1.334 -1.418; C -0.818 1.133 -2.737; C -1.321 2.104 -3.602; C -1.713 3.330 -3.064; C -1.588 3.541 -1.691; C -1.073 2.517 -0.885; C -0.909 2.661 0.589; C -1.234 3.839 1.275; C -1.051 3.897 2.656; C -0.549 2.779 3.324; C -0.249 1.642 2.574; N -0.423 1.585 1.247; H -0.498 0.158 -3.112; H -1.401 1.896 -4.671; H -2.112 4.119 -3.705; H -1.891 4.493 -1.258; H -1.624 4.704 0.742; H -1.300 4.809 3.203; H -0.391 2.779 4.403; H 0.146 0.742 3.053; O 1.950 -0.886 -0.064; O -0.982 -1.930 0.129; H 2.300 -1.097 0.816; H 1.970 -1.729 -0.546; H -1.940 -1.855 0.262; H -0.670 -2.458 0.881", "forms_compared_with_outer_waters": {"about": "Each is from its own search, and as DFT left it. Their free energies are by ωB97M-V and the learned potential's vibrations, and are unsure by about 10 kJ/mol. ", "forms": [{"form": "[Cu(C₁₀H₈N₂)(H₂O)₂]⁺", "spin": "singlet", "shape": "tetrahedral", "donors": {"ring N of C₁₀H₈N₂": 2, "H₂O": 2}, "free_energy_kJ_per_mol": 0}, {"form": "[Cu(C₁₀H₈N₂)(H₂O)]⁺", "spin": "singlet", "shape": "T-shaped", "donors": {"ring N of C₁₀H₈N₂": 2, "H₂O": 1}, "free_energy_kJ_per_mol": 24}]}, "its_clusters_with_outer_waters": [{"hydrogen_bonds_given_to_the_outer_waters": 3, "hydrogen_bonds_taken_from_them": 2, "ωB97M-V_charge_on_them_e": 0.17, "B3LYP-D4_bonds_to_the_centre_Å": {"ring N of C₁₀H₈N₂": [2.02, 2.134], "H₂O": [2.066, 2.198]}, "ωB97M-V_chemical_potential_less_that_with_no_outer_waters_kJ_per_mol": 0.8}], "the_first_cluster's_B3LYP-D4_atoms_Å": "Cu 0.000 0.000 0.000; N -0.598 1.578 -1.110; C -0.846 1.564 -2.429; C -1.282 2.691 -3.124; C -1.470 3.878 -2.414; C -1.213 3.895 -1.043; C -0.773 2.725 -0.413; C -0.480 2.664 1.046; C -0.407 3.804 1.857; C -0.125 3.653 3.214; C 0.073 2.371 3.733; C -0.014 1.285 2.861; N -0.279 1.431 1.557; H -0.686 0.614 -2.944; H -1.469 2.631 -4.197; H -1.817 4.782 -2.918; H -1.365 4.809 -0.471; H -0.556 4.798 1.438; H -0.061 4.531 3.860; H 0.290 2.209 4.790; H 0.127 0.263 3.217; O 2.135 -0.523 0.033; O -0.588 -1.946 0.368; H 2.241 -0.948 0.924; H 2.300 -1.235 -0.603; H -1.556 -2.129 0.235; H -0.438 -2.128 1.331; O 2.302 -1.661 2.481; H 2.643 -1.005 3.134; H 1.389 -1.899 2.766; O -0.743 -5.627 -0.078; H -0.469 -6.533 -0.290; H 0.021 -5.041 -0.344; O -0.256 -2.477 3.008; H -0.510 -3.428 2.960; H -1.041 -2.002 3.366; O -3.145 0.117 1.358; H -3.236 -0.673 0.787; H -2.254 0.457 1.159; O -3.560 -3.639 2.637; H -2.758 -4.206 2.665; H -3.309 -2.835 3.142; O -1.149 -5.048 2.564; H -0.980 -5.332 1.629; H -0.961 -5.820 3.118; O 1.129 -3.812 -0.717; H 0.550 -3.087 -0.384; H 1.878 -3.851 -0.076; O -2.610 -1.217 3.688; H -2.835 -0.713 4.483; H -2.840 -0.641 2.914; O 3.235 -3.835 1.105; H 3.242 -4.616 1.678; H 2.987 -3.084 1.695; O -3.233 -2.475 0.156; H -3.204 -3.202 -0.513; H -3.406 -2.931 1.018; O -2.923 -4.663 -1.485; H -2.636 -4.476 -2.391; H -2.131 -5.052 -1.039; O 3.263 0.289 4.181; H 3.192 0.075 5.124; H 2.707 1.077 4.070"}], "run_times": ["a search by a learned potential (OrbMol-v2, with a cheap continuum), with single points and forces by B3LYP-D4 in C-PCM water in PySCF, 2 runs (30 to 36 atoms): 967 to 1,061 s each on 16 vCPUs (AMD EPYC).", "relaxation of the likeliest forms by B3LYP-D4 in C-PCM water, in PySCF, 3 runs (30 to 33 atoms): 422 to 1,982 s each on 16 vCPUs (AMD EPYC, Intel Xeon).", "a search by a learned potential (OrbMol-v2, with a cheap continuum), with single points by B3LYP-D4 in C-PCM water in PySCF (3 atoms): 18 s on 8 vCPUs (AMD EPYC).", "relaxation of the likeliest forms by B3LYP-D4 in C-PCM water, in PySCF (3 atoms): 17 s on 4 vCPUs (AMD EPYC).", "vibrations by B3LYP-D4 in C-PCM water, in PySCF, 2 runs (2 to 3 atoms): 5 to 7 s each on 4 vCPUs (AMD EPYC).", "def2-TZVPD single points in PySCF, in four functionals in SMD water, and in ωB97M-V also in C-PCM and a vacuum, 2 runs (2 to 3 atoms): 5 to 11 s each on 4 vCPUs (AMD EPYC).", "def2-TZVPD single points in PySCF, in four functionals in SMD water, and in ωB97M-V also in C-PCM and a vacuum, 8 runs (24 to 33 atoms): 607 to 2,334 s each on 8 vCPUs (AMD EPYC, Intel Xeon).", "vibrations by B3LYP-D4 in C-PCM water, in PySCF, 3 runs (30 to 33 atoms): 1,002 to 1,245 s each on 32 vCPUs (AMD EPYC, Intel Xeon).", "vibrations by B3LYP-D4 in C-PCM water, in PySCF, 3 runs (24 to 27 atoms): 776 to 2,242 s each on 16 vCPUs (AMD EPYC).", "a search of outer waters by a learned potential (OrbMol-v2, with a cheap continuum), 3 runs (60 to 69 atoms): 1,248 to 1,789 s each on 32 vCPUs (AMD EPYC, Intel Xeon).", "relaxation with outer waters by B3LYP-D4 in C-PCM water, in PySCF, 2 runs (63 to 69 atoms): 1,026 to 1,659 s each on 32 vCPUs (AMD EPYC).", "vibrations with outer waters by B3LYP-D4 in C-PCM water, in PySCF, 10 runs (63 to 69 atoms): 2,795 to 5,799 s each on 32 vCPUs (AMD EPYC, Intel Xeon).", "def2-TZVPD single points in PySCF, in three functionals in SMD water (69 atoms): 1,894 s on 60 vCPUs (Intel Xeon).", "def2-TZVPD single points in PySCF, in three functionals in SMD water, 2 runs (60 to 63 atoms): 1,596 to 1,625 s each on 32 vCPUs (AMD EPYC, Intel Xeon).", "relaxation with outer waters by B3LYP-D4 in C-PCM water, in PySCF (60 atoms): 1,425 s on 16 vCPUs (AMD EPYC).", "relaxation by B3LYP-D4 in C-PCM water, in PySCF (2 atoms): 17 s on 4 vCPUs (AMD EPYC)."]}